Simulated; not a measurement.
{"material": "amorphous Al₀.₉Sc₀.₁O₁.₅ on GaN", "family": "amorphous insulators on GaN and silicon carbide", "design": {"channel": "GaN", "host": "Al", "guest": "Sc", "share": 0.1, "nitrogen": 0}, "what": "one cell of amorphous Al₀.₉Sc₀.₁O₁.₅", "formula": "Al45Sc5O75", "method": "Quenched from the melt with the learned potential PET-MAD, which also gave the vibrations, and relaxed with its cell in r²SCAN (our DFT code). The gap with vibrations is from one snapshot, so its difference from the gap at rest is noisy. A gap is at Γ. It passes over one filled level for every 20 anions, and up to as many empty ones that are spread over fewer than ten atoms. Our DFT code is version 0.2.0, and VASP is version 6.6.1, in our patched build r10. PET-MAD gives forces in two ways, as the gradient of its energy and by a quicker direct prediction, which needn't agree with it. This cell was quenched with the gradient, and the glasses in the method's own check against measurements with the direct forces. The optical permittivity is from r²SCAN in VASP.", "check_against_measurements": {"summary": "Barriers for holes were compared with 18 photoemission values from three groups, mostly of simple oxides on GaN. A change of insulator within one group's values was 0.63 eV off, against 1.03 eV for predicting no change, but among the metal oxides alone it was hardly better than predicting no change. Barriers for electrons failed the same check (1.6 eV off, no better than no change), and oxynitrides, the interface's own dipole and the other properties are unchecked.", "properties": {"barrier for holes": {"bar": "missed, with an error in a change of 0.63 eV, where 0.5 was allowed and predicting no change gives 1.03", "least_change_taken_as_resolved": "0.65 eV"}}, "failed": {"barrier for electrons": "an error in a change of 1.63 eV, against a bar of 0.50 and 1.60 for predicting no change"}}, "known_limit": "Against 12 measured cases on GaN and SiC, ten of this method's conduction edges were within about 0.8 eV, as often high as low. MgO's was about 3 eV too low, and that of an oxide of Al and Ti 1.5 eV too high. So a change in the barrier for electrons between insulators was no better than predicting none.", "caveats": ["By our own rule, a cell is partly crystallised if its cations' strongest Bragg peak is over half a perfect crystal's. Glassy ones have 0.15 to 0.4 of it, and some lie between.", "The hybrid's gaps of these glasses can miss those of real films by about 2 eV either way. Silica's is 9.9 eV against a measured 8.9 (Afanas'ev and Stesmans, 2000), and MgO's barriers on GaN are 2.3 eV for holes and 0.1 for electrons, against a measured 1.2 and 2.8 (Supardan and colleagues, 2019)."], "quench_ps": 13.8, "partly_crystallised": false, "density_g_cm3": 3.102, "optical_permittivity_zz": 2.863, "gap_ev": {"r2scan": 4.639, "hse06": 5.73, "dielectric_dependent_pbe0": 7.467, "dielectric_dependent_pbe0_with_vibrations": 7.095}, "cations": {"Al": {"anions_around": 4.556, "median_bond_angstrom": 1.811}, "Sc": {"anions_around": 6.4, "median_bond_angstrom": 2.152}}, "largest_force_left_ev_angstrom": 0.023, "structure_from_learned_potential": {"lattice_angstrom": [[11.232, 0.0, 0.0], [0.0, 11.232, 0.0], [0.0, 0.0, 11.232]], "sites_fractional": [["O", 0.5355, 0.1187, 0.9739], ["O", 0.3503, 0.9444, 0.5791], ["O", 0.2469, 0.7364, 0.4396], ["O", 0.4261, 0.9448, 0.832], ["Al", 0.1409, 0.791, 0.7703], ["Al", 0.0375, 0.2479, 0.4538], ["Al", 0.4506, 0.0612, 0.5619], ["Al", 0.6876, 0.6678, 0.2904], ["O", 0.7497, 0.3223, 0.2051], ["O", 0.3145, 0.3029, 0.4672], ["Al", 0.1821, 0.6839, 0.2884], ["Al", 0.598, 0.3996, 0.189], ["Sc", 0.5973, 0.0432, 0.8129], ["O", 0.6998, 0.7677, 0.419], ["O", 0.1142, 0.8341, 0.25], ["O", 0.2599, 0.0953, 0.8726], ["O", 0.3887, 0.5435, 0.6592], ["Al", 0.1059, 0.767, 0.5008], ["Al", 0.6151, 0.1447, 0.3489], ["Al", 0.339, 0.4552, 0.7759], ["O", 0.9572, 0.5335, 0.9826], ["Al", 0.9821, 0.5179, 0.4287], ["Al", 0.7723, 0.2744, 0.052], ["Al", 0.896, 0.3382, 0.2491], ["O", 0.6921, 0.9065, 0.0333], ["Al", 0.1851, 0.1669, 0.212], ["Al", 0.3628, 0.1299, 0.9948], ["Al", 0.9328, 0.6842, 0.9071], ["O", 0.5408, 0.2851, 0.2853], ["O", 0.6571, 0.5148, 0.3023], ["O", 0.3241, 0.1187, 0.2662], ["O", 0.5514, 0.6489, 0.7725], ["O", 0.9731, 0.095, 0.4542], ["Al", 0.9601, 0.3861, 0.9248], ["O", 0.1156, 0.2596, 0.3176], ["Sc", 0.6836, 0.4283, 0.4629], ["O", 0.775, 0.1189, 0.0683], ["O", 0.0676, 0.6465, 0.1654], ["Al", 0.5373, 0.3006, 0.9094], ["Sc", 0.8682, 0.9631, 0.9631], ["O", 0.9165, 0.8411, 0.8332], ["O", 0.7629, 0.6864, 0.943], ["O", 0.2719, 0.4972, 0.9082], ["Al", 0.96, 0.7614, 0.2168], ["Al", 0.2393, 0.3571, 0.9897], ["Al", 0.8003, 0.8978, 0.4321], ["Al", 0.3088, 0.4913, 0.2011], ["O", 0.116, 0.206, 0.593], ["Al", 0.115, 0.1399, 0.9232], ["O", 0.7154, 0.4941, 0.7475], ["O", 0.3852, 0.2867, 0.9726], ["O", 0.4657, 0.5024, 0.1517], ["O", 0.1044, 0.3076, 0.9041], ["O", 0.2911, 0.747, 0.7739], ["O", 0.1807, 0.4553, 0.1018], ["O", 0.9534, 0.8356, 0.0739], ["O", 0.2091, 0.1956, 0.0604], ["O", 0.3589, 0.1421, 0.6637], ["Al", 0.4558, 0.66, 0.1231], ["O", 0.8919, 0.2843, 0.3965], ["Al", 0.3984, 0.2422, 0.3407], ["Al", 0.0951, 0.9191, 0.0941], ["Al", 0.4172, 0.692, 0.7022], ["O", 0.6265, 0.2225, 0.7936], ["O", 0.6281, 0.3488, 0.0315], ["O", 0.9543, 0.4791, 0.277], ["O", 0.8573, 0.4988, 0.5276], ["Al", 0.2715, 0.2527, 0.6042], ["O", 0.81, 0.7027, 0.1973], ["O", 0.7763, 0.0423, 0.829], ["O", 0.2331, 0.3528, 0.7157], ["O", 0.3839, 0.9883, 0.0791], ["O", 0.593, 0.7168, 0.1692], ["O", 0.8849, 0.6353, 0.7567], ["Al", 0.369, 0.8303, 0.4694], ["O", 0.4854, 0.4109, 0.8102], ["O", 0.9511, 0.3413, 0.0974], ["O", 0.0828, 0.4062, 0.4805], ["Al", 0.2079, 0.3846, 0.3777], ["Al", 0.3044, 0.0043, 0.7405], ["O", 0.0061, 0.153, 0.7821], ["O", 0.3049, 0.6578, 0.1758], ["Al", 0.7175, 0.7581, 0.0747], ["O", 0.7369, 0.0391, 0.4032], ["O", 0.0901, 0.0427, 0.2139], ["O", 0.8112, 0.1965, 0.634], ["O", 0.4766, 0.124, 0.4257], ["Sc", 0.2246, 0.6581, 0.9901], ["Al", 0.4208, 0.9969, 0.2368], ["Al", 0.8603, 0.4965, 0.686], ["O", 0.8784, 0.9056, 0.5737], ["Al", 0.024, 0.5, 0.1295], ["Al", 0.5572, 0.4911, 0.6871], ["Al", 0.0451, 0.9617, 0.3415], ["Al", 0.0821, 0.2955, 0.7344], ["O", 0.8389, 0.2873, 0.9061], ["O", 0.0334, 0.0298, 0.9908], ["O", 0.0487, 0.7541, 0.6445], ["Al", 0.6441, 0.223, 0.6308], ["Al", 0.842, 0.1788, 0.7894], ["O", 0.9095, 0.8798, 0.3225], ["O", 0.0275, 0.6682, 0.4061], ["Al", 0.7069, 0.6495, 0.7961], ["O", 0.576, 0.3593, 0.597], ["O", 0.3137, 0.3449, 0.2547], ["O", 0.4177, 0.8792, 0.3327], ["O", 0.5878, 0.0688, 0.6328], ["O", 0.2108, 0.8511, 0.0055], ["Al", 0.8854, 0.7886, 0.6862], ["Al", 0.3629, 0.8753, 0.965], ["O", 0.4763, 0.7609, 0.5667], ["O", 0.0889, 0.6954, 0.8836], ["O", 0.6139, 0.567, 0.5457], ["Al", 0.8217, 0.1584, 0.4722], ["O", 0.2189, 0.5306, 0.3287], ["O", 0.1563, 0.9456, 0.7302], ["Al", 0.6376, 0.0483, 0.0804], ["Al", 0.6277, 0.7192, 0.556], ["Sc", 0.0306, 0.0137, 0.615], ["O", 0.7258, 0.7591, 0.6727], ["O", 0.4149, 0.7302, 0.9913], ["O", 0.6834, 0.2375, 0.4616], ["O", 0.5718, 0.0528, 0.2215], ["O", 0.109, 0.9228, 0.4792], ["O", 0.9674, 0.4018, 0.7519]]}, "structure_after_r2scan": {"lattice_angstrom": [[11.218, 0.181, -0.007], [0.181, 11.363, -0.125], [-0.007, -0.125, 11.087]], "sites_fractional": [["O", 0.5314, 0.1094, 0.9736], ["O", 0.3501, 0.9496, 0.5742], ["O", 0.2489, 0.7365, 0.4428], ["O", 0.4294, 0.9415, 0.825], ["Al", 0.1375, 0.7983, 0.7848], ["Al", 0.0381, 0.2501, 0.4519], ["Al", 0.4514, 0.0622, 0.56], ["Al", 0.6916, 0.6652, 0.2903], ["O", 0.7559, 0.335, 0.1879], ["O", 0.318, 0.3044, 0.4679], ["Al", 0.1814, 0.6831, 0.2934], ["Al", 0.5973, 0.4002, 0.1884], ["Sc", 0.5986, 0.0422, 0.8096], ["O", 0.7015, 0.7674, 0.421], ["O", 0.1159, 0.8324, 0.2516], ["O", 0.2588, 0.0907, 0.8698], ["O", 0.3853, 0.552, 0.6576], ["Al", 0.108, 0.7675, 0.5083], ["Al", 0.6163, 0.1399, 0.3482], ["Al", 0.334, 0.4624, 0.7696], ["O", 0.9572, 0.5316, 0.9836], ["Al", 0.9834, 0.5218, 0.4316], ["Al", 0.7507, 0.2637, 0.0445], ["Al", 0.8993, 0.3443, 0.242], ["O", 0.6915, 0.9021, 0.0302], ["Al", 0.185, 0.1616, 0.2114], ["Al", 0.3619, 0.1252, 0.9916], ["Al", 0.9338, 0.6764, 0.9053], ["O", 0.5464, 0.2806, 0.2792], ["O", 0.6595, 0.5153, 0.3029], ["O", 0.3273, 0.1194, 0.2644], ["O", 0.5507, 0.653, 0.773], ["O", 0.976, 0.0964, 0.4539], ["Al", 0.9585, 0.381, 0.935], ["O", 0.1223, 0.2592, 0.3187], ["Sc", 0.6868, 0.4283, 0.4637], ["O", 0.7645, 0.1141, 0.0727], ["O", 0.0681, 0.6468, 0.1672], ["Al", 0.5257, 0.3049, 0.9011], ["Sc", 0.8672, 0.9631, 0.9659], ["O", 0.9171, 0.8371, 0.8382], ["O", 0.7655, 0.6843, 0.9433], ["O", 0.2685, 0.4985, 0.9067], ["Al", 0.9613, 0.7647, 0.2167], ["Al", 0.2386, 0.359, 0.9851], ["Al", 0.7995, 0.8966, 0.4352], ["Al", 0.3124, 0.4921, 0.2045], ["O", 0.1181, 0.2083, 0.5916], ["Al", 0.1153, 0.1383, 0.9241], ["O", 0.7159, 0.4974, 0.7504], ["O", 0.3788, 0.2808, 0.9603], ["O", 0.4679, 0.5041, 0.1548], ["O", 0.1063, 0.3054, 0.9027], ["O", 0.292, 0.7568, 0.7825], ["O", 0.1874, 0.4591, 0.1023], ["O", 0.9541, 0.8434, 0.079], ["O", 0.2102, 0.1921, 0.0605], ["O", 0.3591, 0.143, 0.665], ["Al", 0.4556, 0.66, 0.1267], ["O", 0.8922, 0.2826, 0.3876], ["Al", 0.4025, 0.2427, 0.3375], ["Al", 0.0946, 0.921, 0.0938], ["Al", 0.4153, 0.6974, 0.7037], ["O", 0.617, 0.2212, 0.7929], ["O", 0.612, 0.3421, 0.0284], ["O", 0.9523, 0.4839, 0.279], ["O", 0.8575, 0.498, 0.5276], ["Al", 0.2721, 0.2533, 0.6032], ["O", 0.8123, 0.7055, 0.1981], ["O", 0.7795, 0.0461, 0.8281], ["O", 0.2312, 0.3576, 0.7133], ["O", 0.3805, 0.9819, 0.0735], ["O", 0.5945, 0.7139, 0.1691], ["O", 0.8869, 0.6339, 0.7526], ["Al", 0.3681, 0.8312, 0.4671], ["O", 0.4813, 0.4193, 0.8078], ["O", 0.9754, 0.3463, 0.1006], ["O", 0.082, 0.4067, 0.4806], ["Al", 0.2098, 0.3851, 0.378], ["Al", 0.3042, 0.0029, 0.7356], ["O", 0.0085, 0.1531, 0.7805], ["O", 0.3053, 0.6572, 0.1822], ["Al", 0.7172, 0.7573, 0.0756], ["O", 0.7397, 0.0385, 0.4025], ["O", 0.0933, 0.0399, 0.2171], ["O", 0.8107, 0.1967, 0.6337], ["O", 0.4791, 0.1283, 0.4267], ["Sc", 0.2236, 0.6557, 0.996], ["Al", 0.4183, 0.992, 0.2321], ["Al", 0.86, 0.4944, 0.6875], ["O", 0.8767, 0.9053, 0.5781], ["Al", 0.0289, 0.5008, 0.132], ["Al", 0.5575, 0.4966, 0.6884], ["Al", 0.0459, 0.9605, 0.3443], ["Al", 0.0828, 0.2958, 0.7348], ["O", 0.8386, 0.2824, 0.9137], ["O", 0.0309, 0.0332, 0.991], ["O", 0.0507, 0.7574, 0.6525], ["Al", 0.6432, 0.2233, 0.6286], ["Al", 0.8464, 0.1779, 0.7893], ["O", 0.9113, 0.88, 0.3267], ["O", 0.0297, 0.669, 0.4136], ["Al", 0.7066, 0.652, 0.7958], ["O", 0.5818, 0.3637, 0.5984], ["O", 0.3194, 0.3476, 0.2547], ["O", 0.415, 0.8774, 0.3291], ["O", 0.5905, 0.0691, 0.6286], ["O", 0.2052, 0.8519, 0.9956], ["Al", 0.886, 0.788, 0.6882], ["Al", 0.3594, 0.8688, 0.9534], ["O", 0.4751, 0.7629, 0.5673], ["O", 0.0891, 0.6902, 0.8864], ["O", 0.615, 0.5694, 0.5467], ["Al", 0.824, 0.1598, 0.4672], ["O", 0.218, 0.5304, 0.3326], ["O", 0.1551, 0.9467, 0.7306], ["Al", 0.6311, 0.0404, 0.08], ["Al", 0.6275, 0.7201, 0.5574], ["Sc", 0.0273, 0.0137, 0.6184], ["O", 0.7249, 0.7615, 0.6756], ["O", 0.4109, 0.7271, 0.9948], ["O", 0.6845, 0.2378, 0.4579], ["O", 0.5686, 0.044, 0.2232], ["O", 0.108, 0.9205, 0.4836], ["O", 0.961, 0.3956, 0.7558]]}, "run_times": ["r²SCAN and HSE06 on the channel's crystal in our DFT code (4 atoms): 11 s on 16 vCPUs (Intel Xeon).", "melt and quench of the insulator on the channel with PET-MAD, 10 runs (302 atoms): 1,386 to 2,720 s each on 16 vCPUs (AMD EPYC).", "r²SCAN relaxation of the stack in our DFT code, 10 runs (392 atoms): 270 to 1,560 s each on 16 vCPUs (AMD EPYC, Intel Xeon).", "melt, quench and vibrations of the glass with PET-MAD, on its energy's gradient, 6 runs (125 atoms): 2,994 to 4,761 s each on 4 vCPUs (AMD EPYC, Intel Xeon).", "r²SCAN relaxation of the glass in our DFT code, 6 runs (125 atoms): 98 to 219 s each on 16 vCPUs (AMD EPYC).", "levels of the glass in our DFT code, once with HSE06 and twice with dielectric-dependent PBE0, 6 runs (125 atoms): 138 to 210 s each on 16 vCPUs (AMD EPYC)."]}